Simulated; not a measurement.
{"material": "amorphous SiO₂/largely crystalline HfO₂ with an oxide layer of 50% Ac and 50% Tl, at 3.6×10¹⁴ cations/cm²", "family": "thinner and thicker dipole layers between amorphous silica and largely crystalline hafnia", "design": {"dopant": "Ac", "codopant": "Tl", "share": 50, "cations": 4}, "added_cations_1e14_per_cm2": {"Ac": 1.81, "Tl": 1.81}, "method": "Learned potentials made this structure. NEP89 quenched the two films, and PET-MAD relaxed them, and then, with every mass set to 25 u, melted the middle of the stack at 5000 K, held it at 3200 K for 4.5 ps, cooled it to 1400 K in 9 ps and then to 100 K, and relaxed it. r²SCAN at 500 eV (PAW, Γ point, dipole correction) then relaxed it for up to 12 steps, towards 0.12 eV/Å. Atoms tagged 0 stayed where the potentials put them, and those tagged 2 moved as one body. The undoped stacks' and crystalline oxides' values were calculated beforehand in the DFT code, with the same PAW files. A threshold shift is the vacuum step of a blank, which is the same stack with a layer of HfO₂, less this stack's. The blank's layer has as many cations as this one. What HSE06 adds to the blank is taken from a blank with eight. No cell was tested for whether bonds still join the silica to the hafnia.", "check_against_measurements": "At this dose the method failed its check. With La, Al and Y, mean shifts from the blank were 0.165 V off, where predicting no shift gives 0.166, though the three came out in the measured order. From the stack with no layer, which wasn't the check's zero, they were 0.05 V off. The measured values were interpolated or scaled from other doses, and the other elements and quantities are unchecked at this one. No measured shift was compared for Ac. No measured shift was compared for Tl.", "limits": "There is no silicon channel, gate metal or fixed charge, and the layer was put at the interface by hand. The potentials have no explicit long-range electrostatics. PET-MAD's energies favour large dipoles more than r²SCAN's do, so it probably exaggerates differences between layers. The slab's free faces can set its gap. The melt's height is fixed by an assumed volume for each oxide, which the added thickness mostly repeats.", "note": "This is one small glass. Its step scatters from glass to glass by 0.6 to 1.2 V, depending on the layer, so only the mean of many is a prediction. A state's shares are as the DFT code divides it among the atoms, and another division would give other shares.", "zero_of_the_shifts": "The blank only adds HfO₂ to HfO₂, which should shift nothing, yet its vacuum step lies 0.21 ± 0.05 V from that of the stack with no layer, for an unknown cause. So the zero of these shifts is unsure by about that much, and those from the blank were mostly more negative than the measured ones.", "threshold_shift_of_all_cells_V": {"mean": -0.551, "standard_error": 0.073, "cells": 127, "mean_from_the_stack_with_no_layer": -0.332}, "r2SCAN": {"vacuum_step_hafnia_less_silica_eV": -0.412, "slab_gap_eV": 3.901, "highest_filled_state_shares": {"Si": 0.0, "O": 0.83, "Hf": 0.04, "Tl": 0.13, "Ac": 0.01}, "lowest_empty_state_shares": {"Si": 0.07, "O": 0.43, "Hf": 0.0, "Tl": 0.45, "Ac": 0.05}, "threshold_shift_V": -1.028, "largest_force_left_eV_per_angstrom": 0.12, "dopants": {"Ac": {"effective_coordination_number": 5.89, "oxygen_bond_angstrom": 2.508, "share_of_its_oxygens_on_Si": 0.25, "share_of_its_oxygens_on_Hf": 0.83}, "Tl": {"effective_coordination_number": 4.05, "oxygen_bond_angstrom": 2.677, "share_of_its_oxygens_on_Si": 0.56, "share_of_its_oxygens_on_Hf": 0.44}}, "Si_O_Si_bridges": 44, "oxygens_on_one_Si": 8, "O_O_bonds": 0}, "structure_from_the_learned_potentials": {"cell_angstrom": [10.5, 10.5, 28.0], "elements": "Si Si Si O O Si O Si O O O O O Si O Si O Si O O O Si O O Si O O O O O Si Si Si O Si Si O Si O O O O Si O Si O O O O O Si Si O O O Si Si O O O Si O O Si O O O O O O O O O O Hf O Hf Hf Hf O O Hf O O O O O O Hf Hf O Hf Hf O O Hf Hf O O Hf Hf Hf O O O Hf O Hf O Hf Hf O O O O O Hf O O Hf O O O O O O O O O O Hf O O O O O Hf O O Hf O O O Hf O O Tl Tl Ac Ac O O", "tags": "01111111100001010101110111110010001100111110011111000000000100001001011121112222112112211221212212122121211122121112112211112121121122212122222111111111", "positions_angstrom": [[6.223, 4.49, 6.441], [6.442, 4.067, 9.576], [8.501, 2.477, 10.792], [3.868, 3.079, 12.153], [8.439, 7.476, 14.063], [1.801, 5.917, 10.014], [0.992, 4.989, 9.02], [1.058, 9.152, 14.161], [0.872, 7.116, 10.645], [4.187, 0.811, 5.79], [7.568, 8.087, 5.892], [6.368, 3.982, 7.968], [7.666, 4.291, 5.693], [5.473, 5.832, 13.639], [9.73, 7.758, 7.373], [4.397, 1.568, 11.85], [4.166, 2.169, 7.984], [8.111, 9.986, 11.571], [9.373, 4.705, 7.627], [8.837, 0.91, 11.065], [3.089, 0.699, 12.387], [3.228, 9.532, 12.288], [4.89, 8.663, 6.245], [2.576, 8.878, 13.576], [9.388, 7.562, 12.762], [7.396, 5.152, 10.358], [9.236, 6.085, 12.055], [6.861, 9.641, 10.531], [3.679, 10.112, 8.084], [10.27, 10.38, 7.1], [6.932, 9.453, 8.92], [9.988, 9.17, 8.114], [6.169, 7.696, 6.701], [6.127, 0.39, 8.266], [8.011, 5.046, 11.894], [4.006, 4.532, 11.433], [9.416, 6.224, 5.343], [9.2, 7.764, 5.838], [9.701, 3.101, 9.841], [2.496, 4.896, 11.013], [5.688, 7.338, 14.215], [0.668, 0.171, 13.828], [1.797, 8.227, 9.853], [8.571, 9.499, 8.791], [10.389, 3.931, 8.64], [6.901, 5.294, 13.026], [7.066, 2.622, 10.041], [8.519, 3.487, 12.065], [2.768, 7.032, 9.248], [9.102, 8.692, 11.593], [9.216, 4.729, 5.997], [3.746, 9.859, 6.464], [6.428, 7.874, 8.324], [5.076, 3.48, 5.835], [2.205, 9.547, 5.923], [0.645, 10.102, 5.767], [0.906, 2.618, 6.098], [0.977, 9.071, 8.734], [0.717, 1.18, 5.295], [4.939, 4.304, 10.135], [3.995, 2.358, 6.364], [5.842, 6.102, 6.402], [2.51, 2.918, 5.972], [4.596, 0.791, 8.746], [4.378, 1.119, 10.285], [0.59, 2.769, 7.718], [10.373, 3.712, 5.421], [2.482, 9.266, 10.856], [10.183, 8.895, 5.072], [4.988, 4.832, 14.789], [7.668, 10.137, 13.089], [4.465, 5.747, 12.363], [9.763, 4.613, 21.106], [5.722, 1.256, 12.629], [4.303, 4.776, 16.686], [2.749, 6.096, 17.098], [1.014, 0.478, 21.399], [6.263, 8.386, 22.496], [2.759, 3.14, 22.498], [6.263, 9.86, 21.106], [5.679, 3.632, 17.598], [9.869, 1.956, 18.586], [6.262, 1.888, 20.913], [1.04, 0.598, 19.262], [8.417, 7.886, 17.315], [4.511, 1.843, 22.871], [1.012, 1.848, 22.871], [4.546, 1.1, 19.136], [6.48, 2.253, 18.723], [9.762, 3.142, 22.498], [2.764, 9.863, 21.112], [9.744, 6.704, 18.553], [6.259, 3.139, 22.498], [6.75, 9.363, 15.672], [1.012, 7.096, 22.872], [9.766, 8.391, 22.5], [5.812, 10.027, 13.741], [2.763, 1.89, 20.913], [8.062, 0.593, 19.283], [4.512, 0.476, 21.398], [4.51, 5.725, 21.391], [7.878, 9.961, 17.604], [6.266, 7.137, 20.909], [4.478, 6.234, 19.225], [8.008, 1.844, 22.869], [1.106, 9.796, 17.577], [2.943, 8.921, 18.185], [2.678, 1.99, 18.864], [8.013, 7.093, 22.865], [1.012, 5.73, 21.395], [6.296, 6.98, 18.759], [1.008, 4.29, 22.924], [3.183, 3.731, 18.177], [0.056, 2.785, 16.727], [2.556, 3.859, 15.774], [4.511, 4.284, 22.919], [1.257, 4.345, 17.355], [0.922, 3.148, 19.035], [9.768, 1.892, 20.914], [2.763, 8.389, 22.498], [1.184, 9.004, 15.764], [6.649, 0.993, 17.171], [9.749, 0.187, 17.314], [8.271, 3.121, 18.541], [8.011, 4.286, 22.92], [5.943, 6.41, 16.848], [9.765, 9.863, 21.111], [6.291, 8.916, 18.475], [10.142, 5.561, 17.029], [6.262, 4.61, 21.106], [2.586, 7.091, 18.786], [2.461, 0.922, 17.075], [4.514, 7.091, 22.864], [2.761, 7.14, 20.911], [9.773, 7.142, 20.912], [0.575, 8.19, 18.594], [8.011, 5.725, 21.393], [1.037, 5.776, 19.235], [2.759, 4.612, 21.109], [8.012, 0.475, 21.398], [4.514, 9.533, 22.923], [8.011, 9.535, 22.924], [1.015, 9.538, 22.928], [7.236, 7.465, 15.577], [4.386, 0.408, 14.846], [4.769, 9.164, 12.29], [1.272, 1.214, 10.235], [8.381, 3.938, 16.029], [2.229, 1.749, 14.763], [4.606, 10.094, 17.045], [7.969, 5.996, 19.273], [0.308, 7.924, 13.41]]}, "structure_after_r2SCAN": {"cell_angstrom": [10.5, 10.5, 28.0], "elements": "Si Si Si O O Si O Si O O O O O Si O Si O Si O O O Si O O Si O O O O O Si Si Si O Si Si O Si O O O O Si O Si O O O O O Si Si O O O Si Si O O O Si O O Si O O O O O O O O O O Hf O Hf Hf Hf O O Hf O O O O O O Hf Hf O Hf Hf O O Hf Hf O O Hf Hf Hf O O O Hf O Hf O Hf Hf O O O O O Hf O O Hf O O O O O O O O O O Hf O O O O O Hf O O Hf O O O Hf O O Tl Tl Ac Ac O O", "tags": "01111111100001010101110111110010001100111110011111000000000100001001011121112222112112211221212212122121211122121112112211112121121122212122222111111111", "positions_angstrom": [[6.223, 4.49, 6.441], [6.371, 4.036, 9.586], [8.452, 2.439, 10.728], [3.588, 2.975, 12.022], [8.206, 7.463, 14.102], [1.764, 5.972, 10.016], [0.922, 5.02, 9.084], [0.97, 9.134, 14.01], [0.91, 7.212, 10.67], [4.187, 0.811, 5.79], [7.568, 8.087, 5.892], [6.368, 3.982, 7.968], [7.666, 4.291, 5.693], [5.425, 5.438, 13.784], [9.73, 7.758, 7.373], [4.297, 1.539, 11.833], [4.166, 2.169, 7.984], [8.011, 9.967, 11.61], [9.373, 4.705, 7.627], [8.734, 0.864, 11.024], [3.128, 0.562, 12.459], [3.318, 9.412, 12.342], [4.89, 8.663, 6.245], [2.466, 8.703, 13.476], [9.215, 7.516, 12.853], [7.279, 5.098, 10.451], [9.103, 6.044, 12.134], [6.8, 9.601, 10.534], [3.679, 10.112, 8.084], [10.27, 10.38, 7.1], [6.928, 9.455, 8.921], [9.988, 9.17, 8.114], [6.169, 7.696, 6.701], [6.127, 0.39, 8.266], [7.94, 4.933, 11.965], [3.911, 4.438, 11.413], [9.416, 6.224, 5.343], [9.2, 7.764, 5.838], [9.628, 3.077, 9.779], [2.464, 5.003, 11.042], [5.536, 6.925, 14.366], [0.571, 0.057, 13.368], [1.869, 8.26, 9.818], [8.571, 9.499, 8.791], [10.389, 3.931, 8.64], [6.881, 4.986, 13.171], [7.001, 2.589, 10.02], [8.544, 3.403, 12.032], [2.73, 7.015, 9.159], [8.973, 8.651, 11.679], [9.216, 4.729, 5.997], [3.746, 9.859, 6.464], [6.428, 7.874, 8.324], [5.076, 3.48, 5.835], [2.205, 9.547, 5.923], [0.645, 10.102, 5.767], [0.906, 2.618, 6.098], [0.977, 9.071, 8.734], [0.717, 1.18, 5.295], [4.849, 4.229, 10.109], [3.995, 2.358, 6.364], [5.842, 6.102, 6.402], [2.51, 2.918, 5.972], [4.596, 0.791, 8.746], [4.374, 1.044, 10.294], [0.59, 2.769, 7.718], [10.373, 3.712, 5.421], [2.738, 9.162, 10.82], [10.183, 8.895, 5.072], [4.923, 4.431, 14.921], [7.616, 10.243, 13.12], [4.474, 5.471, 12.471], [9.596, 4.498, 21.204], [5.652, 1.436, 12.628], [4.166, 4.648, 16.794], [2.593, 5.979, 17.193], [0.847, 0.363, 21.496], [6.096, 8.271, 22.593], [2.592, 3.024, 22.596], [6.096, 9.745, 21.204], [5.528, 3.54, 17.776], [9.715, 1.825, 18.685], [6.095, 1.772, 21.011], [0.878, 0.456, 19.338], [8.209, 7.757, 17.379], [4.344, 1.728, 22.969], [0.845, 1.733, 22.969], [4.391, 0.993, 19.231], [6.319, 2.124, 18.835], [9.595, 3.026, 22.596], [2.597, 9.748, 21.21], [9.557, 6.571, 18.61], [6.092, 3.023, 22.595], [6.541, 9.3, 15.682], [0.846, 6.981, 22.969], [9.598, 8.275, 22.598], [5.782, 10.338, 13.885], [2.596, 1.775, 21.01], [7.912, 0.444, 19.385], [4.345, 0.361, 21.495], [4.343, 5.609, 21.489], [7.713, 9.84, 17.71], [6.098, 7.021, 21.007], [4.301, 6.134, 19.323], [7.841, 1.728, 22.967], [0.95, 9.727, 17.613], [2.739, 8.801, 18.23], [2.524, 1.893, 18.975], [7.846, 6.978, 22.962], [0.845, 5.614, 21.493], [6.123, 6.865, 18.849], [0.841, 4.175, 23.022], [3.027, 3.624, 18.273], [-0.058, 2.626, 16.8], [2.396, 3.753, 15.875], [4.344, 4.169, 23.017], [1.103, 4.23, 17.446], [0.756, 3.033, 19.132], [9.601, 1.777, 21.012], [2.596, 8.273, 22.596], [1.127, 9.389, 15.614], [6.517, 0.887, 17.262], [9.576, 0.066, 17.402], [8.122, 2.978, 18.64], [7.844, 4.17, 23.018], [5.738, 6.292, 16.951], [9.598, 9.748, 21.209], [6.118, 8.802, 18.559], [9.95, 5.399, 17.119], [6.094, 4.495, 21.204], [2.405, 6.978, 18.87], [2.319, 0.848, 17.209], [4.347, 6.976, 22.962], [2.594, 7.024, 21.009], [9.606, 7.027, 21.01], [0.38, 8.051, 18.487], [7.844, 5.61, 21.491], [0.859, 5.678, 19.326], [2.592, 4.497, 21.207], [7.845, 0.359, 21.496], [4.348, 9.418, 23.02], [7.844, 9.42, 23.021], [0.848, 9.423, 23.026], [6.998, 7.391, 15.623], [4.256, 0.537, 14.961], [4.871, 9.152, 12.596], [0.911, 0.95, 11.03], [8.19, 3.761, 16.144], [1.966, 1.652, 14.924], [4.43, 9.999, 17.126], [7.792, 5.884, 19.368], [0.128, 7.833, 13.551]]}, "run_times": ["melt and quench of 2 cells with the learned potential PET-MAD, 64 runs (152 atoms): 2,760 to 8,044 s each on 4 vCPUs (AMD EPYC).", "r²SCAN relaxation, 127 runs (152 atoms): 263 to 1,882 s each on 16 vCPUs (AMD EPYC, Intel Xeon).", "HSE06 single point, 4 runs (152 atoms): 665 to 1,235 s each on 16 vCPUs (AMD EPYC, Intel Xeon)."]}